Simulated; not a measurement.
{"formula": "Ac2FeSbO7", "space_group": "Imma", "property": "magnetic ground state among collinear orders", "method": {"name": "r²SCAN+U (U = 2.5 eV on Fe)", "program": "dft", "known_error": "On oxides and halides with a U in our tests, it told rightly whether a magnet has a net moment or is an antiferromagnet in 158 of 184, missed measured ordered moments by 0.3 μB on average, and gave an order to 10 of 11 that really have none."}, "notes": ["The moments are spins alone, and a site's is that within a sphere whose radius is about 0.4 of its atom's shortest bond.", "A label such as O4 counts that element's sites, in the structure's order.", "The values with spin–orbit coupling rest on a further run, with no atom moved and the spins started along c. All the others leave it out.", "In our tests on oxides, the gap in r²SCAN with a U missed measured ones by 0.5 eV on average, and was about as often too wide as too narrow."], "caution": "Some of these results are doubtful; see the notes after them.", "values": {"magnetic_order": "antiferromagnetic", "kind_of_order_is_decided_in_this_method": true, "net_moment_μB_per_formula_unit": 0.0, "site_moments_μB": {"Fe": [4.05, -4.05], "O4": [0.06, -0.06]}, "with_spin_orbit": {"sizes_of_spin_moments_μB": {"Fe": 4.05}}, "without_it_on_the_same_k_points": {"sizes_of_spin_moments_μB": {"Fe": 4.05}}, "list_of_orders": [{"order": "the ground state's order (spins opposed in all of the Fe–Fe pairs at 3.81 Å and all at 6.62 Å)", "energy_meV_per_magnetic_atom": -54}, {"order": "spins opposed in all of the Fe–Fe pairs at 3.81 Å and half at 6.62 Å", "energy_meV_per_magnetic_atom": -51}, {"order": "spins opposed in all of the Fe–Fe pairs at 3.81 Å and none at 6.62 Å", "energy_meV_per_magnetic_atom": -48}, {"order": "spins opposed in half of the Fe–Fe pairs at 3.81 Å and half at 6.62 Å", "energy_meV_per_magnetic_atom": -28}, {"order": "parallel spins", "energy_meV_per_magnetic_atom": 0}]}, "structure": {"cell": {"a": 7.596, "b": 7.674, "c": 10.801}, "sites": [["Fe", "4c", 0.25, 0.25, 0.25], ["Ac", "4a", 0, 0, 0], ["Ac", "4d", 0.25, 0.25, 0.75], ["Sb", "4b", 0, 0, 0.5], ["O", "4e", 0, 0.25, 0.1755], ["O", "4e", 0, 0.25, 0.5689], ["O", "4e", 0, 0.25, 0.8745], ["O", "16j", 0.1921, 0.0449, 0.3771]], "relaxed_in": "r²SCAN+U (U = 2.5 eV on Fe)", "starting_structure": "a guess, made by putting other elements into another crystal's structure, and relaxing or resizing it with learned potentials"}, "ground_state": {"method": "r²SCAN+U", "program": "dft", "energy_above_hull_meV_per_atom": 97}, "notes_on_the_results": {"notes": ["By their coarse meshes of k-points, the list's energies can be several meV off.", "Spins are opposed in all of the Fe–Fe pairs at 3.80 Å. The spins form alternating (101) layers, 3.1 Å apart.", "This is the lowest state found from eight collinear starts. The list's distances and energies, per Fe, are from rougher runs with fewer k-points, on the structure relaxed from parallel spins. With the two compared states relaxed and with the full k-points, this state lies 56 meV per Fe below parallel spins. The list leaves out further states, from −6.9 up."]}}